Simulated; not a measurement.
{"formula": "Ca2NiIrN2", "space_group": "Pmmm", "property": "orbital make-up of the electronic states", "method": {"name": "r²SCAN, with Löwdin's projections of the states", "program": "our DFT code", "known_error": "In our tests on 61 crystals, our DFT code and VASP agreed within 0.05 eV on a centre and 1 point on a share nine times in ten, but another choice of orbitals often changes a share by 10 to 60% of itself, and typically moves a centre by 0.1 eV, or by 0.3 for an early metal's d and 0.7 for a metal's p."}, "notes": ["Our DFT code projects the states on free atoms' orbitals, made orthogonal by Löwdin's method, and our own script averages over energy, so counts and shares are approximate.", "A shell's centre is the mean energy of the middle 80% of its filled states, over all its element's atoms, and its marks are the means around their 10% and 90% points. Its count includes its share of the bonds, so a formally empty shell has one too.", "What a shell has below the lowest energy that is counted, as in the 2s bands of N, O and F, is left out, so its count can be short.", "Energies are from the Fermi level, and states are counted down to −12 eV. A shell may have gaps between its marks, so its centre is a mean and needn't be a level. Weight in a distant band can pull a mark far out, and the centre too.", "Densities of states are of both spins, and are converged to about 5%, except beside narrow peaks and in dips. Those at the Fermi level are averaged over about 0.1 eV, so beside a steep edge they take in its tail.", "The rest of the states lies in shells that aren't named, such as most elements' outer s, or in no orbital, as between the atoms. Most metals' empty p shells aren't projected on, so their neighbours' counts and shares take in part of that weight.", "The empty d shell of Ca is projected on for the shares, and not for the counts.", "The d shell of Ca is wide enough to take in part of the neighbours' states, so its weight at the Fermi level can be too high.", "These states are calculated without spin–orbit coupling, which would split Ir 5d."], "caution": "The crystal's structure or ground state is in some doubt; see the notes after the results.", "values": {"filled_shells": {"Ni 3d": {"electrons_per_atom": 8.7, "centre_eV": -2.15, "lower_mark_eV": -4.7, "upper_mark_eV": -1.0}, "Ir 5d": {"electrons_per_atom": 7.7, "centre_eV": -2.73, "lower_mark_eV": -6.2, "upper_mark_eV": -0.9}, "N 2p": {"electrons_per_atom": 4.4, "centre_eV": -4.67, "lower_mark_eV": -6.9, "upper_mark_eV": -1.8}}, "states_at_the_fermi_level_per_eV_per_atom": 0.38, "mean_states_per_eV_per_atom_in_ranges_from_the_fermi_level": {"−1.5 to 0 eV": 0.55, "−0.3 to 0 eV": 0.41, "0 to 0.3 eV": 0.38, "0 to 1.5 eV": 0.27}, "shares_at_the_fermi_level_percent": {"Ni 3d": 31, "N 2p": 26, "Ir 5d": 24, "Ca 3d": 12, "the rest": 7}, "states_at_the_fermi_level_per_eV_per_atom_of_its_element": {"Ca 3d": 0.14, "Ni 3d": 0.72, "Ir 5d": 0.56, "N 2p": 0.29}}, "structure": {"cell": {"a": 3.523, "b": 3.712, "c": 7.156}, "sites": [["Ca", "2q", 0, 0, 0.244], ["Ni", "1f", 0.5, 0.5, 0], ["Ir", "1h", 0.5, 0.5, 0.5], ["N", "1d", 0.5, 0, 0.5], ["N", "1e", 0, 0.5, 0]], "relaxed_in": "r²SCAN", "starting_structure": "a calculated one from the Open Quantum Materials Database"}, "ground_state": {"method": "r²SCAN", "program": "our DFT code", "energy_above_hull_meV_per_atom": 28, "magnetic_order": "antiferromagnetic", "kind_of_order_is_decided_in_this_method": false}, "notes_on_the_results": {"notes": ["Within 1.5 eV of the Fermi level the density of states, per eV and atom and averaged over about 0.1 eV, is highest (1.12) at the lower end of that range. Within 1.5 eV of the Fermi level it is lowest (0.16) at +1.20 eV.", "The remaining notes are on the crystal's structure and ground state.", "The crystal lies 28 meV per atom above another structure of this formula, one from our own calculations in space group P4_2/mnm.", "The magnetic order is undecided, since the lowest states are too close to rank with confidence. Only some starts reach its moments, and DFT often gives such a metal moments that the real one lacks, so this one's may not be real."]}, "run_times": {"this_property": ["Our DFT code, r²SCAN single point with density of states, 4 runs (12 atoms, 1,710-point k-mesh for the density of states, spin-polarised): from 36 s (300 k-points) to 87 s (900 k-points) on 16 vCPUs, summing to 3.8 min.", "Of these, the runs added for the analysis of the shells (methods run: r²SCAN) used 25 vCPU-minutes.", "Of these, the runs added for the analysis of the Fermi level (methods run: r²SCAN) used 36 vCPU-minutes.", "A calculation may also rest on runs that weren't added for it."]}}